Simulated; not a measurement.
{"formula": "La3Ta2N5S2", "space_group": "I4/mmm", "property": "surface energy and band edges", "of": {"face": "(0 0 1)", "termination": "S, with La at 0.83 Å beneath it as cut"}, "method": {"name": "r²SCAN on a slab, with HSE06 for the band edges that are marked so", "program": "dft", "known_error": "In our tests on ten faces, ionisation energies were on average 0.4 eV off in HSE06 and 0.8 in r²SCAN, and up to 1.1 and 1.7 too low (MgO), and seven faces' affinities 0.3 and 0.4 eV off on average, and up to 0.9 and 1.2; the surface energy is untested."}, "notes": ["The cut breaks 11.9 La–S (3.06 Å) bonds per nm², for the two new faces together.", "The slab is bare and stoichiometric. A learned potential (PET-OMat) chose its cut and starting positions, from which r²SCAN relaxed it, with its middle held. A reconstruction may have been missed.", "The values leave out spin–orbit coupling."], "caution": "Some of these results are doubtful; see the notes after them.", "values": {"surface_energy_J_per_m2": 0.38, "ionisation_energy_eV": 5.31, "electron_affinity_eV": 4.67, "ionisation_energy_hse06_eV": 5.65, "electron_affinity_hse06_eV": 4.58, "gap_at_face_eV": 0.64, "tensile_surface_stress_averaged_over_directions_N_per_m": 1.3, "outer_atoms_move_out_from_slab_middle_A": {"S": 0.02}}, "structure": {"cell": {"a": 4.097, "c": 23.23}, "sites": [["La", "2a", 0, 0, 0], ["La", "4e", 0, 0, 0.1664], ["Ta", "4e", 0, 0, 0.416], ["N", "2b", 0, 0, 0.5], ["N", "8g", 0, 0.5, 0.0921], ["S", "4e", 0, 0, 0.298]], "relaxed_in": "r²SCAN", "starting_structure": "a calculated one from the Alexandria database", "slab": {"atoms": 24, "thickness_A": 23.2, "surface_cell": {"a": 4.1, "b": 4.1, "gamma": 90.0}}}, "ground_state": {"method": "r²SCAN", "program": "dft", "energy_above_hull_meV_per_atom": 0, "magnetic_order": "none"}, "notes_on_the_results": {"notes": ["Those differ slightly, which adds to the error of any difference between the runs, and can by itself fail a check.", "Relaxed in a learned potential, the crystal itself gains a little by distorting, which may have lowered this surface energy by up to 0.02 J/m².", "The remaining notes are on the crystal's structure and ground state.", "At its size, the gap in r²SCAN is typically 20 to 40% too narrow, by our tests, and can be under half the real one."]}, "run_times": {"this_property": ["The learned potential PET-OMat, first guess at the structure, which DFT may not use (12 atoms): 9 s on 4 vCPUs (AMD EPYC).", "The learned potential PET-OMat, screening and relaxations of candidate slabs (at most 128 atoms, 12 faces): 8.1 min on 16 vCPUs (AMD EPYC).", "r²SCAN relaxation in a fixed cell (12 atoms, 36 k-points, cell with vacuum, 5 steps): 12 s on 4 vCPUs (AMD EPYC).", "r²SCAN relaxation in a fixed cell (24 atoms, 36 k-points, cell with vacuum, 4 steps): 13 s on 16 vCPUs (Intel Xeon).", "r²SCAN single point, 4 runs: from 6 s (12 atoms, 16 k-points, cell with vacuum) to 16 s (24 atoms, 49 k-points, cell with vacuum) on 4 vCPUs (AMD EPYC), summing to 40 s.", "r²SCAN single point with band energies (24 atoms, 49 k-points, bands at 23 k-points, cell with vacuum): 17 s on 16 vCPUs (Intel Xeon).", "r²SCAN single point with band energies (12 atoms, 147 k-points, bands at 1 k-point): 7 s on 4 vCPUs (AMD EPYC).", "HSE06 single point with band energies (12 atoms, 147 k-points, bands at 1 k-point): 25 s on 16 vCPUs (AMD EPYC).", "HSE06 single point (12 atoms, 147 k-points): 62 s on 16 vCPUs (AMD EPYC).", "HSE06 single point (12 atoms, 16 k-points, cell with vacuum): 15 s on 16 vCPUs (Intel Xeon).", "Together these used 2.8 vCPU-hours."]}}